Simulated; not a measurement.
{"material": "amorphous SiO₂/largely crystalline HfO₂ with an oxide layer of 75% Lu and 25% P", "family": "dipole layers between amorphous silica and largely crystalline hafnia", "design": {"dopant": "Lu", "codopant": "P", "share": 25}, "added_cations_1e14_per_cm2": {"Lu": 5.44, "P": 1.81}, "method": "Learned potentials made this structure. NEP89 quenched the two films, and PET-MAD relaxed them, and then, with every mass set to 25 u, melted the middle of the stack at 5000 K, held it at 3200 K for 4.5 ps, cooled it to 1400 K in 9 ps and then to 100 K, and relaxed it. r²SCAN at 500 eV (PAW, Γ point, dipole correction) then relaxed it for up to 12 steps, towards 0.12 eV/Å. Atoms tagged 0 stayed where the potentials put them, and those tagged 2 moved as one body. The undoped stacks' and crystalline oxides' values were calculated beforehand in the DFT code, with the same PAW files. A threshold shift is the vacuum step of a blank, which is the same stack with a layer of HfO₂, less this stack's. In trials with P alone, no chain of bonds joined the silica to the hafnia in 3 of 16 cells. The shift of such a cell is that of two separate faces with the oxide between them, and not of a bonded gate stack.", "check_against_measurements": "This method missed its check: for six elements, differences between mean shifts were 0.32 V off, where 0.25 was allowed and predicting no change gives 0.44. That supports a large change's direction, and not its size. The other quantities are unchecked. No measured shift was compared for Lu. No measured shift was compared for P.", "limits": "There is no silicon channel, gate metal or fixed charge, and the layer was put at the interface by hand. The potentials have no explicit long-range electrostatics. PET-MAD's energies favour large dipoles more than r²SCAN's do, so it probably exaggerates differences between layers. The slab's free faces can set its gap. The melt's height is fixed by an assumed volume for each oxide, which the added thickness mostly repeats.", "note": "This is one small glass. Its step scatters from glass to glass by 0.6 to 1.2 V, depending on the layer, so only the mean of many is a prediction. A state's shares are as the DFT code divides it among the atoms, and another division would give other shares.", "zero_of_the_shifts": "The blank only adds HfO₂ to HfO₂, which should shift nothing, yet its vacuum step lies 0.26 ± 0.05 V from that of the stack with no layer, for an unknown cause. So the zero of these shifts is unsure by about that much, and those from the blank were mostly more negative than the measured ones.", "threshold_shift_of_all_cells_V": {"mean": -0.301, "standard_error": 0.088, "cells": 125, "mean_from_the_stack_with_no_layer": -0.046}, "r2SCAN": {"vacuum_step_hafnia_less_silica_eV": -2.082, "slab_gap_eV": 3.558, "highest_filled_state_shares": {"O": 0.92, "Si": 0.02, "Hf": 0.0, "Lu": 0.05, "P": 0.0}, "lowest_empty_state_shares": {"O": 0.41, "Si": 0.0, "Hf": 0.59, "Lu": 0.0, "P": 0.0}, "threshold_shift_V": 0.176, "largest_force_left_eV_per_angstrom": 0.059, "dopants": {"Lu": {"effective_coordination_number": 4.82, "oxygen_bond_angstrom": 2.186, "share_of_its_oxygens_on_Si": 0.5, "share_of_its_oxygens_on_Hf": 0.54}, "P": {"effective_coordination_number": 3.97, "oxygen_bond_angstrom": 1.542, "share_of_its_oxygens_on_Si": 0.0, "share_of_its_oxygens_on_Hf": 0.62}}, "Si_O_Si_bridges": 41, "oxygens_on_one_Si": 14, "O_O_bonds": 0}, "structure_from_the_learned_potentials": {"cell_angstrom": [10.5, 10.5, 30.0], "elements": "O O O O O Si O Si O O O O Si O Si O Si O Si O O O O Si O Si Si Si O Si O O O Si O Si Si O Si Si O O Si O O Si O Si O O O O O O O Si Si O O O O Si O O O O O O Si O O Si O Hf O O O O Hf Hf O O Hf O O Hf O O Hf O Hf O O O O O Hf O Hf O O O O O O O Hf O O O Hf Hf Hf O O Hf O Hf Hf O O O Hf Hf Hf O O O O O O Hf Hf Hf O O Hf O O O O O O Hf O O Lu O Lu P Lu O O Lu O O O O O Lu O O Lu O P O", "tags": "0001011101010110011000000001011011100000001011011100110001011111101111011222212112112211212122221211222212212112211212122211112221121112111112121111111111111111111111", "positions_angstrom": [[1.98, 3.914, 8.194], [7.871, 2.614, 8.312], [5.545, 5.747, 6.816], [5.236, 7.966, 10.608], [4.013, 0.08, 6.236], [1.012, 9.957, 14.944], [3.376, 4.429, 10.897], [2.131, 5.355, 11.355], [9.98, 6.447, 5.434], [1.348, 2.363, 13.194], [4.756, 4.007, 8.583], [8.434, 1.407, 10.543], [0.583, 4.335, 8.923], [8.635, 7.608, 14.123], [3.695, 8.107, 11.16], [0.914, 9.46, 9.173], [7.845, 2.907, 6.697], [3.76, 1.39, 12.648], [2.114, 10.407, 9.768], [8.814, 4.104, 6.176], [8.344, 1.584, 5.861], [6.611, 7.559, 8.493], [1.002, 4.284, 5.78], [5.262, 9.753, 6.852], [1.362, 9.98, 6.66], [8.335, 0.04, 6.384], [10.143, 5.045, 6.274], [2.161, 1.091, 12.598], [5.351, 8.254, 6.228], [7.453, 5.268, 11.135], [1.773, 10.306, 13.513], [2.798, 0.661, 8.487], [1.523, 5.138, 12.86], [7.499, 0.19, 11.059], [10.4, 2.603, 18.411], [9.176, 7.733, 6.072], [5.084, 4.227, 7.014], [10.095, 8.07, 7.369], [2.203, 3.553, 6.606], [0.196, 9.522, 7.725], [6.27, 3.27, 6.446], [4.989, 9.603, 8.439], [5.261, 1.783, 12.184], [9.394, 0.018, 7.639], [8.329, 4.015, 10.55], [4.804, 4.117, 10.196], [2.123, 1.965, 6.301], [4.444, 7.614, 13.933], [5.978, 0.466, 11.534], [3.566, 8.295, 15.098], [6.756, 10.362, 6.723], [8.835, 9.25, 5.455], [2.67, 6.872, 11.063], [7.288, 9.51, 9.968], [10.26, 2.956, 9.096], [2.582, 0.539, 6.888], [6.294, 7.138, 6.946], [3.149, 9.363, 10.375], [7.734, 7.048, 6.265], [3.944, 6.094, 13.943], [5.948, 5.204, 10.497], [9.817, 7.262, 15.139], [8.101, 6.7, 10.845], [3.942, 8.488, 12.673], [1.718, 0.87, 11.014], [10.331, 5.324, 7.877], [5.242, 2.728, 10.867], [0.897, 5.046, 10.33], [8.732, 2.745, 9.657], [7.291, 5.242, 12.748], [3.7, 4.014, 6.198], [5.993, 8.718, 9.385], [9.094, 3.08, 13.916], [1.894, 7.427, 23.038], [5.391, 0.744, 24.566], [0.143, 1.058, 22.74], [5.39, 3.551, 24.504], [0.34, 10.435, 19.38], [8.894, 2.177, 23.033], [6.962, 7.473, 15.847], [6.23, 2.312, 13.36], [1.891, 0.744, 24.561], [3.572, 4.033, 20.524], [8.176, 0.21, 17.667], [5.395, 8.804, 24.512], [5.395, 7.428, 23.043], [5.385, 7.49, 17.088], [1.792, 5.182, 20.638], [3.644, 10.093, 24.138], [1.927, 8.07, 20.816], [0.145, 10.095, 24.136], [5.441, 4.942, 20.683], [3.643, 1.059, 22.746], [8.894, 5.992, 24.563], [5.389, 5.991, 24.566], [7.148, 8.836, 22.561], [5.363, 1.031, 19.247], [0.143, 6.311, 22.744], [0.39, 3.817, 14.078], [5.36, 7.61, 20.832], [1.892, 5.991, 24.559], [3.643, 6.311, 22.743], [1.89, 3.552, 24.499], [7.143, 6.312, 22.751], [9.005, 4.794, 20.163], [3.637, 3.581, 22.549], [0.141, 4.84, 24.128], [9.174, 4.371, 17.059], [0.143, 8.832, 22.558], [0.12, 7.362, 19.009], [0.289, 3.736, 20.42], [3.639, 4.841, 24.13], [5.392, 2.177, 23.037], [9.187, 2.33, 20.87], [2.178, 6.981, 17.022], [7.145, 10.094, 24.142], [3.645, 10.396, 19.021], [1.892, 2.176, 23.03], [7.228, 8.65, 20.49], [1.897, 8.802, 24.507], [8.892, 3.553, 24.502], [0.138, 3.582, 22.545], [1.961, 6.478, 18.946], [5.416, 6.353, 18.925], [9.186, 1.039, 19.239], [8.617, 10.045, 20.433], [7.141, 3.585, 22.551], [7.144, 1.062, 22.752], [8.895, 8.804, 24.515], [6.944, 5.595, 15.676], [6.868, 4.985, 18.612], [7.142, 4.842, 24.135], [7.185, 3.861, 20.258], [3.799, 9.01, 20.457], [7.409, 1.818, 15.86], [8.898, 0.745, 24.563], [10.493, 8.81, 20.396], [1.949, 2.607, 20.837], [4.887, 2.41, 20.588], [8.883, 7.57, 20.993], [0.811, 3.419, 16.101], [3.652, 8.835, 22.556], [3.684, 5.117, 18.789], [8.895, 7.43, 23.043], [5.722, 10.106, 20.5], [7.221, 7.555, 18.853], [7.174, 3.988, 14.385], [0.613, 8.271, 14.84], [8.833, 6.14, 18.422], [7.114, 0.496, 16.586], [7.54, 7.885, 12.417], [7.157, 2.096, 19.25], [1.917, 10.097, 16.24], [8.417, 0.913, 14.088], [7.207, 9.884, 15.52], [10.117, 0.247, 14.933], [0.772, 4.765, 18.324], [3.642, 7.714, 18.982], [6.044, 7.822, 14.018], [3.43, 8.904, 17.078], [0.042, 5.81, 14.921], [8.199, 10.022, 12.369], [2.154, 6.602, 14.977], [5.712, 0.494, 17.257], [0.016, 3.774, 17.367], [9.004, 7.383, 16.554]]}, "structure_after_r2SCAN": {"cell_angstrom": [10.5, 10.5, 30.0], "elements": "O O O O O Si O Si O O O O Si O Si O Si O Si O O O O Si O Si Si Si O Si O O O Si O Si Si O Si Si O O Si O O Si O Si O O O O O O O Si Si O O O O Si O O O O O O Si O O Si O Hf O O O O Hf Hf O O Hf O O Hf O O Hf O Hf O O O O O Hf O Hf O O O O O O O Hf O O O Hf Hf Hf O O Hf O Hf Hf O O O Hf Hf Hf O O O O O O Hf Hf Hf O O Hf O O O O O O Hf O O Lu O Lu P Lu O O Lu O O O O O Lu O O Lu O P O", "tags": "0001011101010110011000000001011011100000001011011100110001011111101111011222212112112211212122221211222212212112211212122211112221121112111112121111111111111111111111", "positions_angstrom": [[1.98, 3.914, 8.194], [7.871, 2.614, 8.312], [5.545, 5.747, 6.816], [5.294, 7.995, 10.618], [4.013, 0.08, 6.236], [1.198, 10.05, 14.94], [3.444, 4.42, 10.894], [2.205, 5.365, 11.315], [9.98, 6.447, 5.434], [1.481, 2.41, 13.191], [4.756, 4.007, 8.583], [8.49, 1.415, 10.538], [0.583, 4.335, 8.923], [8.86, 7.659, 14.055], [3.753, 8.128, 11.154], [0.914, 9.46, 9.173], [7.845, 2.907, 6.697], [3.885, 1.479, 12.637], [2.128, 10.399, 9.766], [8.814, 4.104, 6.176], [8.344, 1.584, 5.861], [6.611, 7.559, 8.493], [1.002, 4.284, 5.78], [5.262, 9.753, 6.852], [1.362, 9.98, 6.66], [8.335, 0.04, 6.384], [10.143, 5.045, 6.274], [2.295, 1.146, 12.58], [5.351, 8.254, 6.228], [7.507, 5.311, 11.062], [1.96, 10.363, 13.512], [2.798, 0.661, 8.487], [1.651, 5.167, 12.837], [7.569, 0.188, 11.039], [10.725, 2.77, 18.404], [9.176, 7.733, 6.072], [5.084, 4.227, 7.014], [10.095, 8.07, 7.369], [2.203, 3.553, 6.606], [0.196, 9.522, 7.725], [6.27, 3.27, 6.446], [4.989, 9.603, 8.439], [5.392, 1.828, 12.163], [9.394, 0.018, 7.639], [8.345, 4.011, 10.55], [4.868, 4.134, 10.183], [2.123, 1.965, 6.301], [4.629, 7.735, 13.891], [6.063, 0.48, 11.541], [3.829, 8.419, 15.107], [6.756, 10.362, 6.723], [8.835, 9.25, 5.455], [2.754, 6.876, 11.052], [7.329, 9.526, 9.937], [10.26, 2.956, 9.096], [2.582, 0.539, 6.888], [6.294, 7.138, 6.946], [3.163, 9.347, 10.348], [7.734, 7.048, 6.265], [4.136, 6.212, 13.925], [5.992, 5.252, 10.454], [10.03, 7.35, 15.094], [8.21, 6.704, 10.722], [4.001, 8.559, 12.658], [1.798, 0.884, 11.023], [10.331, 5.324, 7.877], [5.376, 2.765, 10.847], [0.946, 5.055, 10.321], [8.74, 2.751, 9.645], [7.37, 5.357, 12.684], [3.7, 4.014, 6.198], [6.019, 8.735, 9.375], [9.274, 3.197, 13.876], [2.24, 7.654, 23.038], [5.738, 0.971, 24.566], [0.49, 1.284, 22.739], [5.737, 3.778, 24.504], [0.679, 10.625, 19.378], [9.241, 2.404, 23.033], [7.18, 7.575, 15.77], [6.388, 2.356, 13.32], [2.238, 0.971, 24.561], [3.923, 4.243, 20.532], [8.521, 0.39, 17.634], [5.742, 9.031, 24.512], [5.741, 7.655, 23.042], [5.675, 7.628, 17.088], [2.132, 5.374, 20.649], [3.991, 10.319, 24.137], [2.263, 8.273, 20.831], [0.492, 10.321, 24.135], [5.778, 5.153, 20.698], [3.99, 1.285, 22.746], [9.241, 6.218, 24.563], [5.736, 6.217, 24.565], [7.494, 9.063, 22.56], [5.68, 1.233, 19.24], [0.49, 6.537, 22.743], [0.578, 3.893, 14.069], [5.694, 7.822, 20.839], [2.239, 6.217, 24.559], [3.99, 6.538, 22.743], [2.236, 3.778, 24.498], [7.49, 6.539, 22.75], [9.342, 4.983, 20.171], [3.984, 3.807, 22.548], [0.488, 5.067, 24.128], [9.506, 4.566, 17.098], [0.49, 9.058, 22.557], [0.447, 7.549, 19.012], [0.627, 3.924, 20.415], [3.986, 5.068, 24.129], [5.739, 2.403, 23.036], [9.529, 2.514, 20.866], [2.47, 7.148, 17.038], [7.491, 10.321, 24.141], [3.971, 10.599, 19.019], [2.239, 2.403, 23.03], [7.56, 8.849, 20.49], [2.243, 9.029, 24.507], [9.239, 3.779, 24.502], [0.485, 3.809, 22.545], [2.292, 6.66, 18.955], [5.745, 6.556, 18.921], [9.513, 1.218, 19.221], [8.946, 10.24, 20.414], [7.488, 3.812, 22.55], [7.49, 1.288, 22.752], [9.242, 9.03, 24.515], [7.126, 5.703, 15.59], [7.196, 5.178, 18.616], [7.488, 5.068, 24.134], [7.517, 4.045, 20.248], [4.132, 9.216, 20.449], [7.679, 1.93, 15.802], [9.245, 0.972, 24.563], [10.83, 9.006, 20.392], [2.291, 2.801, 20.849], [5.246, 2.616, 20.603], [9.216, 7.774, 20.996], [1.108, 3.573, 16.096], [3.999, 9.061, 22.556], [4.022, 5.315, 18.795], [9.241, 7.657, 23.043], [6.06, 10.314, 20.479], [7.536, 7.751, 18.86], [7.328, 4.065, 14.317], [0.822, 8.367, 14.853], [9.151, 6.345, 18.431], [7.429, 0.625, 16.57], [7.728, 7.872, 12.344], [7.491, 2.281, 19.244], [2.114, 10.21, 16.231], [8.612, 0.992, 13.995], [7.48, 9.992, 15.526], [10.3, 0.335, 14.89], [1.141, 4.914, 18.325], [3.96, 7.91, 18.989], [6.228, 7.968, 13.956], [3.686, 9.082, 17.064], [0.273, 5.91, 14.919], [8.319, 10.038, 12.326], [2.378, 6.701, 15.003], [6.047, 0.635, 17.277], [0.345, 3.948, 17.374], [9.207, 7.49, 16.502]]}, "run_times": ["melt and quench of 2 cells with the learned potential PET-MAD, 64 runs (166 atoms): 4,031 to 7,036 s each on 4 vCPUs (AMD EPYC).", "r²SCAN relaxation, 126 runs (166 atoms): 109 to 1,159 s each on 16 vCPUs (AMD EPYC, Intel Xeon).", "HSE06 single point, 4 runs (166 atoms): 487 to 1,197 s each on 16 vCPUs (AMD EPYC, Intel Xeon)."]}